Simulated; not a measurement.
{"material": "AlN with Be on 25% of the cation sites and Zr on 25% of the cation sites, stress-free", "series": ["AlN with 12 X on cation sites and 12 Zr on cation sites, in a cell of 48 formula units, stress-free: the element X changes", "AlN with 12 Be on cation sites and 12 X on cation sites, in a cell of 48 formula units, stress-free: the element X changes", "AlN with n Be on cation sites and n Zr on cation sites, in a cell of 48 formula units, stress-free: the number n changes"], "method": "Plane-wave PAW DFT in our DFT code, with static nuclei, in a neutral periodic cell of 48 formula units, Al24Be12Zr12N48. Structures were searched with the learned potential PET-MAD, which also proposed the steps, and relaxed on r²SCAN+rVV10's forces at the k-point (¼, ¼, ¼). Values in r²SCAN, PBEsol and LDA are each relaxed again in that functional, on its own lattice, and HSE06's are single points on the r²SCAN+rVV10 structures. Energies, gaps and charges are taken on four k-points that include Γ, after a search for lower electronic states, which also tries spin in the main method, and in the others if the gap is narrow. A gap is between the last filled and the first empty level there, a defect's included. The smooth cutoff is centred at 570 eV, or 510 eV in HSE06. The cell's size and c/a are free, and it keeps its hexagonal or cubic shape. The cations are in one fixed quasi-random arrangement. Coordinations are Hoppe's effective ones, with their weighted bond lengths. Rock salt and zinc blende have a quasi-random arrangement of their own. Two cells' levels are lined up by the mean electrostatic potential at their N atoms. There is no vibrational, surface or interface energy.", "known_errors": ["The checks against measurements give mean differences, for r²SCAN+rVV10 unless another method is named. Our marks were set beforehand. A value's is in brackets, and changes between compositions or stresses have to be within 50% of their size, with 80% going the right way.", "The lattice constant a, against AlScN and GaScN films: 0.8% off on 13 values (mark 1%); the changes are 31% off; 9 of 9 go the right way. This met our marks.", "The ratio c/a, against AlScN, AlBN, GaScN and ZnMgO films: 0.9% off on 20 values (mark 1.5%); the changes are 33% off; 12 of 12 go the right way. This met our marks.", "The HSE06 gap, against AlScN, AlBN, AlYN and ZnMgO films: 12% off on 13 values (mark 10%); the changes are 39% off; 7 of 8 go the right way. This missed our marks.", "The dopant's share past which rock salt is lower than wurtzite, against where it first appears in films: 33% off on 4 values (mark 25%). This missed our marks. It's 49% against 35 to 40% in AlScN, 37% against 58% in ZnMgO, and 19% against 30% in AlCrN.", "Other dopants weren't checked, nor the effects of vacancies or strain.", "VASP's r²SCAN+rVV10 differs by 1% on 7 energies (of 339 meV per formula unit on average).", "In undoped crystals, on 33 energies (of 350 meV per formula unit on average), the differences from the RPA are 3% for r²SCAN+rVV10, 5% for r²SCAN, 9% for PBEsol, 6% for LDA and 4% for HSE06.", "A doped cell's stress-free phases are searched twice, the second time harder. So a lower form may remain.", "Another quasi-random arrangement of the dopants changed 36 energies between phases by 5% on average, and 27 meV per formula unit at most."], "energy_over_the_rock_salt_phase_meV_per_formula_unit": {"zinc blende": {"r²SCAN+rVV10": -85.6, "r²SCAN": -114.5, "PBEsol": -27.2, "LDA": -12.8, "HSE06": -72.1, "methods_agree_on_the_sign": "yes"}}, "lowest_of_these": {"r²SCAN+rVV10": "zinc blende", "r²SCAN": "zinc blende", "PBEsol": "zinc blende", "LDA": "zinc blende", "HSE06": "zinc blende", "note": "In r²SCAN+rVV10 a cell that isn't counted as its phase lies lower still: the wurtzite start's end."}, "phases": {"wurtzite": {"search": "PET-MAD relaxed 27 starts, of which 0 kept this phase, and r²SCAN+rVV10 refined 2.", "not_found": "In r²SCAN+rVV10 it had 1 of its 24 columns turn over. It ended with a mean buckling of 0.47 Å, 0 columns flat, and its atoms 0.20 Å rms sideways from their sites. That end lies at -213.8 meV per formula unit from the rock salt phase."}, "rock salt": {"search": "PET-MAD relaxed 59 starts, of which 59 kept this phase, and r²SCAN+rVV10 refined 7.", "r²SCAN+rVV10": {"a_A": 4.24, "volume_per_cation_site_A3": 19.06, "by_element": {"Al": {"coordination": 5.5, "bond_A": 2.037, "bader_charge_e": 2.52}, "Zr": {"coordination": 5.5, "bond_A": 2.163, "bader_charge_e": 2.37}, "Be": {"coordination": 3.0, "bond_A": 1.706, "bader_charge_e": 1.73}, "N": {"coordination": 4.0, "bond_A": 1.948, "bader_charge_e": -2.29}}}, "r²SCAN": {"a_A": 4.25}, "PBEsol": {"a_A": 4.229}, "LDA": {"a_A": 4.197}, "gap_eV": {"r²SCAN+rVV10": 2.08, "r²SCAN": 2.11, "PBEsol": 1.62, "LDA": 1.6, "HSE06": 2.76}}, "zinc blende": {"search": "PET-MAD relaxed 51 starts, of which 51 kept this phase, and r²SCAN+rVV10 refined 6.", "r²SCAN+rVV10": {"a_A": 4.44, "volume_per_cation_site_A3": 21.88, "by_element": {"Al": {"coordination": 4.0, "bond_A": 1.897, "bader_charge_e": 2.48}, "Zr": {"coordination": 4.0, "bond_A": 2.058, "bader_charge_e": 2.26}, "Be": {"coordination": 3.6, "bond_A": 1.805, "bader_charge_e": 1.73}, "N": {"coordination": 3.8, "bond_A": 1.906, "bader_charge_e": -2.24}}}, "r²SCAN": {"a_A": 4.449}, "PBEsol": {"a_A": 4.434}, "LDA": {"a_A": 4.4}, "gap_eV": {"r²SCAN+rVV10": 2.36, "r²SCAN": 2.42, "PBEsol": 1.9, "LDA": 1.9, "HSE06": 2.99}}}, "r²SCAN+rVV10_structure_of_the_wurtzite_start's_end": {"cell_A": [[9.673, 0.0, 0.0], [0.0, 11.169, 0.0], [0.0, 0.0, 9.685]], "fractional_positions": {"Al": "0.0055 0.0125 0.0112; 0.1657 0.2458 0.0106; 0.0047 0.0084 0.4896; 0.1628 0.2395 0.4974; 0.0080 0.1680 0.7488; 0.1749 0.4006 0.7431; 0.0038 0.6695 0.2483; 0.9979 0.4934 0.5093; 0.9943 0.6578 0.7424; 0.3215 0.1640 0.2523; 0.4938 0.3997 0.2505; 0.5004 0.2401 0.5209; 0.4842 0.9256 0.2393; 0.4865 0.9504 0.7503; 0.8406 0.2391 0.9943; 0.6697 0.0018 0.4924; 0.8371 0.2424 0.5030; 0.6752 0.1671 0.7532; 0.8278 0.4079 0.7491; 0.6595 0.4943 0.9874; 0.8481 0.9210 0.2419; 0.6698 0.4913 0.5102; 0.8353 0.7460 0.4904; 0.6808 0.6588 0.7593", "Be": "0.0138 0.1623 0.2585; 0.1764 0.3899 0.2690; 0.1699 0.9557 0.2577; 0.1740 0.9676 0.7615; 0.3201 0.0151 0.0072; 0.3069 0.0271 0.5151; 0.2978 0.1521 0.7579; 0.5114 0.4187 0.7550; 0.3393 0.4902 0.9188; 0.2968 0.6395 0.7661; 0.6674 0.9972 0.0038; 0.8409 0.7592 0.0058", "Zr": "0.0132 0.4975 0.9819; 0.1525 0.7713 0.9658; 0.1670 0.7692 0.5055; 0.4857 0.2476 0.9529; 0.4982 0.7655 0.9524; 0.3213 0.6479 0.2031; 0.3328 0.4876 0.4858; 0.5072 0.7570 0.5089; 0.6638 0.1573 0.2264; 0.8422 0.4095 0.2446; 0.6711 0.6704 0.2155; 0.8369 0.9163 0.7497", "N": "0.0083 0.0096 0.2036; 0.1587 0.2491 0.2047; 0.9958 0.1679 0.4403; 0.1467 0.4040 0.4515; 0.0131 0.0058 0.6892; 0.1693 0.2424 0.6908; 0.0028 0.1708 0.9414; 0.1896 0.4048 0.9364; 0.0119 0.5081 0.1940; 0.1545 0.7536 0.1877; 0.9964 0.6588 0.4461; 0.1739 0.9406 0.4363; 0.9991 0.4902 0.7092; 0.1673 0.7305 0.7172; 0.9742 0.6743 0.9344; 0.1680 0.9464 0.9322; 0.3237 0.0057 0.1869; 0.4830 0.2462 0.1810; 0.3358 0.1702 0.4484; 0.5210 0.3999 0.4472; 0.3212 0.0114 0.6864; 0.5157 0.2590 0.7172; 0.3092 0.1570 0.9346; 0.4952 0.4325 0.9315; 0.3235 0.4715 0.2489; 0.4926 0.7617 0.1810; 0.3330 0.6715 0.4350; 0.5107 0.9219 0.4347; 0.3327 0.5005 0.7080; 0.5228 0.7634 0.7246; 0.3210 0.6490 0.9533; 0.4994 0.9452 0.9438; 0.6679 0.9800 0.1876; 0.8519 0.2378 0.1888; 0.6693 0.1661 0.4465; 0.8343 0.4119 0.4594; 0.6591 0.0104 0.6867; 0.8382 0.2458 0.6982; 0.6806 0.1526 0.9549; 0.8237 0.4054 0.9498; 0.6518 0.4852 0.1850; 0.8518 0.7575 0.1904; 0.6767 0.6546 0.4382; 0.8382 0.9136 0.4477; 0.6677 0.4986 0.7036; 0.8350 0.7353 0.6833; 0.6847 0.6645 0.9617; 0.8391 0.9153 0.9579"}}, "run_times": ["one phase's search with PET-MAD, and its r²SCAN+rVV10 relaxations in our DFT code, 6 runs (96 atoms): 168 to 506 s each on 8 vCPUs (AMD EPYC 9755, Intel Xeon).", "r²SCAN+rVV10 single points in our DFT code, with a search for lower electronic states and Bader charges (96 atoms): 310 s on 8 vCPUs (AMD EPYC 9755).", "the phases, bands and saddle relaxed again in r²SCAN, in our DFT code, with steps from PET-MAD (96 atoms): 106 s on 8 vCPUs (AMD EPYC 9755).", "r²SCAN single points in our DFT code, with a search for lower electronic states (96 atoms): 77 s on 8 vCPUs (AMD EPYC 9755).", "the phases, bands and saddle relaxed again in PBEsol, in our DFT code, with steps from PET-MAD (96 atoms): 99 s on 8 vCPUs (AMD EPYC 9755).", "PBEsol single points in our DFT code, with a search for lower electronic states (96 atoms): 25 s on 8 vCPUs (AMD EPYC 9755).", "the phases, bands and saddle relaxed again in LDA, in our DFT code, with steps from PET-MAD (96 atoms): 61 s on 8 vCPUs (AMD EPYC 9755).", "LDA single points in our DFT code, with a search for lower electronic states (96 atoms): 25 s on 8 vCPUs (AMD EPYC 9755).", "HSE06 single points in our DFT code, with a search for lower electronic states (96 atoms): 15 s on one H100."]}